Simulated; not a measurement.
{"formula": "DyH2", "space_group": "Fm-3m", "property": "orbital make-up of the electronic states", "method": {"name": "r²SCAN, with Löwdin's projections of the states", "program": "our DFT code", "known_error": "In our tests on 61 crystals, our DFT code and VASP agreed within 0.05 eV on a centre and 1 point on a share nine times in ten, but another choice of orbitals often changes a share by 10 to 60% of itself, and typically moves a centre by 0.1 eV, or by 0.3 for an early metal's d and 0.7 for a metal's p."}, "notes": ["Our DFT code projects the states on free atoms' orbitals, made orthogonal by Löwdin's method, and our own script averages over energy, so counts and shares are approximate.", "A shell's centre is the mean energy of the middle 80% of its filled states, over all its element's atoms, and its marks are the means around their 10% and 90% points. Its count includes its share of the bonds, so a formally empty shell has one too.", "Energies are from the Fermi level, and states are counted down to −12 eV, or −17 for Dy 5d. A shell may have gaps between its marks, so its centre is a mean and needn't be a level. Weight in a distant band can pull a mark far out, and the centre too.", "Densities of states are of both spins, and are converged to about 5%, except beside narrow peaks and in dips. Those at the Fermi level are averaged over about 0.1 eV, so beside a steep edge they take in its tail.", "The rest of the states lies in shells that aren't named, such as most elements' outer s, or in no orbital, as between the atoms. Most metals' empty p shells aren't projected on, so their neighbours' counts and shares take in part of that weight.", "The d shell of Dy is wide enough to take in part of the neighbours' states, so its weight in the filled states and at the Fermi level can be too high.", "The remaining notes are on the crystal's structure and ground state.", "Dy is calculated as trivalent, with its 4f electrons held in the core, so their moment and levels are left out. Its PAW file is pslibrary's, regenerated with an added f projector that was set by agreement with VASP."], "structure": {"cell": {"a": 5.181}, "sites": [["Dy", "4a", 0, 0, 0], ["H", "8c", 0.25, 0.25, 0.25]], "relaxed_in": "r²SCAN", "starting_structure": "a measured one from the Crystallography Open Database"}, "values": {"filled_shells": {"Dy 5d": {"electrons_per_atom": 2.1, "centre_eV": -3.2, "lower_mark_eV": -5.9, "upper_mark_eV": -0.3}, "H 1s": {"electrons_per_atom": 1.2, "centre_eV": -5.06, "lower_mark_eV": -6.7, "upper_mark_eV": -4.0}}, "states_at_the_fermi_level_per_eV_per_atom": 0.21, "mean_states_per_eV_per_atom_in_ranges_from_the_fermi_level": {"−1.5 to 0 eV": 0.2, "−0.3 to 0 eV": 0.22, "0 to 0.3 eV": 0.2, "0 to 1.5 eV": 0.18}, "shares_at_the_fermi_level_percent": {"Dy 5d": 92, "H 1s": 2, "the rest": 6}, "states_at_the_fermi_level_per_eV_per_atom_of_its_element": {"Dy 5d": 0.58, "H 1s": 0.005}}, "ground_state": {"method": "r²SCAN", "program": "our DFT code", "energy_above_hull_meV_per_atom": 0, "magnetic_order_without_4f_moments": "none"}, "notes_on_the_results": {"notes": ["Within 1.5 eV of the Fermi level the density of states, per eV and atom and averaged over about 0.1 eV, is highest (0.32) at the upper end of that range. Within 1.5 eV of the Fermi level it is lowest (0.093) at the lower end of that range."]}, "run_times": {"this_property": ["Our DFT code, r²SCAN single point with density of states (3 atoms, 12×12×12 k-mesh, 22×22×22 k-mesh for the density of states): 6 s on 4 vCPUs (AMD EPYC)."]}}